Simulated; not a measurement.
{"title": "First ligand exchange, on β-Si₃N₄(0001) with 6.0 NH₂ and 6.0 NH per nm²: TiI₄ binds at N–H and loses I as HI", "sort": "first ligand exchange", "process": "Steps of this sort occur in a precursor's half-cycle of atomic layer deposition. These molecules and this surface are one of many combinations that were calculated for comparison, and need not be a working process.", "equation": "N–H* + TiI₄ → N–TiI₃* + HI", "notation": "A star marks what is bound to the surface.", "surface": "β-Si₃N₄(0001) with 6.0 NH₂ and 6.0 NH per nm²", "molecules": ["TiI₄, titanium tetraiodide", "HI, hydrogen iodide"], "series": [{"series": "on several surfaces: TiI₄ binds at X–H and loses I as HI", "what_changes": "the surface", "here": "β-Si₃N₄(0001) with 6.0 NH₂ and 6.0 NH per nm²"}, {"series": "on β-Si₃N₄(0001) with 6.0 NH₂ and 6.0 NH per nm²: MI₄ binds at N–H and loses I as HI", "what_changes": "the central atom M", "here": "Ti"}, {"series": "on β-Si₃N₄(0001) with 6.0 NH₂ and 6.0 NH per nm²: TiL₄ binds at N–H and loses L as HL", "what_changes": "the ligand L", "here": "I"}], "method": {"slab": "The slab was cut from the bulk crystal, with five atomic planes. Its lowest layers are held at the bulk's places, and their cut bonds are capped with H. Its top was annealed with the learned potential PET-MAD-S 1.6, and r²SCAN+rVV10 then chose among several forms. The cell has r²SCAN+rVV10's own lattice constants. The crystal's own narrow channels run straight through the slab, to its held back. For this record DFT relaxed all but the 60 held atoms of the slab's 159 (Si₄₅N₆₉H₄₅), in a periodic cell of 13.16 by 13.16 Å at 120° (1.50 nm²) that is 27.5 Å high. Any DFT that went into making the slab beforehand, as for its lattice constants, was done in our DFT code, another plane-wave PAW code.", "dft": "Plane-wave PAW DFT in VASP 6.6.1, with a cutoff of 500 eV, the Γ point alone, Gaussian smearing of 0.01 eV and a dipole correction. Each gas is one molecule in a box, at the same cutoff. The PAW datasets are VASP's H_GW, I, N_GW_new, Si and Ti_sv_GW, whose projectors are applied in real space on slabs. Structures were converged on r²SCAN+rVV10's own forces, to 0.03 eV/Å unless a doubt says otherwise, by our optimiser, in which a learned potential only chooses the next point. Each energy is then a single point from a fresh start, with its total moment held at a whole number. Where a closed shell on a slab had orbitals that polarise easily, or a narrow gap, a start with opposed moments was tried too, and a triplet if that won, if the gap was narrow or, in r²SCAN+rVV10, if one atom had filled and empty levels close together. A molecule with a small gap was tried at other total moments. Other methods began from r²SCAN+rVV10's moments, and on a slab kept an open shell's total. The lowest state is given, and that search can miss a lower one. The values in HSE06-D3(BJ), rev-vdW-DF2 and RPBE are such single points on r²SCAN+rVV10's structures, and not those methods' own minima or saddles. RPBE has no dispersion term, so can put a state that dispersion binds, as it does a large adsorbed molecule, far too high. Short launches in RPBE start each run, seed its spins, and print the charges of r²SCAN+rVV10's orbitals, which they then hold still. Their energies and forces, of which VASP can warn, aren't used.", "search": "Paths were searched with the potential PET-MAD (PET-MAD-S 1.6, learned from r²SCAN without spin), with D3(BJ) added. From 26 choices of reacting atoms it relaxed 242 poses with the bonds half made, tried to climb from 35 of them to saddles, and drove the bonds from 20 other starts, and found 25 paths, repeats included. The choices were of these sorts: at an NH₂ bonded to one Si, with that group's own hydrogen; at an NH₂ bonded to one Si, with the proton brought to an NH bonded to two Si; at an NH₂ bonded to one Si, with the proton brought to an NH₂ bonded to one Si; at an NH bonded to two Si, with that group's own hydrogen; at an NH bonded to two Si, with the proton brought to an NH₂ bonded to one Si; at an NH bonded to two Si, with the proton brought to an NH bonded to two Si; at an NH bonded to two Si, with that group's own hydrogen, from a start that also touches an NH₂ bonded to one Si; at an NH₂ bonded to one Si, with that group's own hydrogen, from a start that also touches an NH bonded to two Si; and 1 more. A second learned potential made 151 further searches for saddles and relaxed 200 poses of the adsorbed gas. The path that is given began as the second potential's proposal. 6 of the lowest paths were then tried in DFT. The record gives one that runs downhill from the gas if there is one, and otherwise the lowest, preferring those without side reactions. Each saddle has a negative curvature in DFT, and was followed down on both sides. A lower path, or another reaction altogether, may exist. Any barrier between the gas and the path's start wasn't searched for in DFT.", "clusters": "A value “on a cluster” is the slab's in HSE06-D3(BJ), plus the named method's less HSE06-D3(BJ)'s on H26I4N10Si7Ti, which is cut from each structure around the reacting atoms, with H on its 16 cut bonds. A gas is its own cluster. Those runs are PySCF's, all-electron and scalar-relativistic (X2C), with density fitting and no counterpoise correction. The functionals are in x2c-TZVPPall with added diffuse functions, and the VV10 and rVV10 terms are evaluated on densities that were converged without them. Whatever the cluster leaves out, such as most of a molecule's binding by dispersion, stays the hybrid's. As a test of the cut, the change from r²SCAN+rVV10 to HSE06-D3(BJ) in the barrier differs by 0.06 eV between cluster and slab, or 8% of that value. In six other cases, ωB97M-V's values on a cluster lay a mean 0.07 eV (6%) from its values on the whole slab in our DFT code, mostly binding more, and 0.19 eV (25%) for one adsorption.", "zero_point_terms": "They are harmonic, from the vibrations of 16 atoms at and around the reacting bonds, with all the others held. Each is for r²SCAN+rVV10's own states, and needn't suit a method whose value is between others. DFT's are from central differences of 0.03 Å, which soften the turning of an X–H, so that a free H₂'s or HF's reads up to about 200i cm⁻¹. "}, "known_errors": ["This sort of step missed our check against measurements. Against 4 measured apparent activation energies, of silanes with silica's OH and of water with Al–CH₃, with zero-point terms added, r²SCAN+rVV10 was off by 0.27 eV on average (31% of their mean size), and too low in 2. On the same structures the error was 0.26 eV (30%) in HSE06-D3(BJ), 0.28 eV (33%) in rev-vdW-DF2, 0.48 eV (56%) in RPBE. Of 5 differences over 0.3 eV between those cases, r²SCAN+rVV10 had the right sign in 3, and was off by 0.45 eV (55%) on average. One reference was measured in supercritical CO₂, and one is our slope through two measured rates. No barrier of a metal precursor, or on a nitride, was checked. As a rough test of energies, one molecule's ligand exchanges in r²SCAN+rVV10 released this share of a whole cycle's measured heat, which includes the film's condensation: 72% for Al₂O₃. These checks, and any counts of repeated searches, are from calculations in our DFT code, another code. On our DFT code's structures for 81 cases, VASP's barriers and energies differed from that code's by a mean 0.016 eV in r²SCAN+rVV10 (1.4% of their mean size), by 0.009 eV or less in HSE06-D3(BJ) and RPBE (under 1%), and by 0.031 eV in rev-vdW-DF2 (3%). In the 38 quickest of 64 cases that were repeated whole, r²SCAN+rVV10's values differed by a median 0.013 eV (1%). But three of those searches ended with another path or site, and had values up to fourfold, or 1.5 eV, apart.", "In 97 random steps of this kind, searched with one potential, a second search with twice the tries found a path more than 0.1 eV lower, or one with no barrier, in 16, where barriers averaged 0.9 eV. Three slower ones hadn't ended, and neither search can find a mechanism that wasn't among its routes.", "In our DFT code, a finer k-mesh moved barriers and reaction energies by under 0.01 eV on average (under 1%), and by 0.17 eV at most.", "Energies are electronic ones, extrapolated to no smearing, with no zero-point, thermal or entropy terms and no spin–orbit coupling. They hold for this slab and coverage, and the slab's size wasn't varied for this case."], "doubts": ["Some of these results are doubtful; see the notes after them."], "reacting_bonds": {"site_and_mechanism": "at an NH₂ bonded to one Si, with the proton brought to an NH bonded to two Si (as the search began, since a pair that it drew together doesn't meet on the path)", "bonds_to_form": ["Ti160–N134"], "bonds_to_break": ["N134–H137", "Ti160–I161"], "pairs_that_the_search_drew_together": ["H137–I161", "H137–N104"]}, "outcome": "Two saddles were found on the path. The path's largest rise is from the adsorbed complex to the products apart.", "values": [{"quantity": "barrier", "definition": "The energy of saddle 1 less that of the adsorbed complex. It's the path's largest rise from a minimum to a later saddle. The path itself starts 0.65 eV above the latter, and no barrier between those two was calculated.", "eV": {"HSE06-D3(BJ)": 0.87, "rev-vdW-DF2": 0.68, "RPBE": 0.78, "ωB97M-V on a cluster": 1.01}, "zero_point_term_to_add_eV": {"r²SCAN+rVV10": -0.01}}, {"quantity": "saddle's energy from the gas", "definition": "The energy of saddle 1 less that of the reactants apart. It's negative where the saddle lies below the gas's level.", "eV": {"r²SCAN+rVV10": -0.04, "HSE06-D3(BJ)": -0.53, "rev-vdW-DF2": -0.02, "RPBE": 1.55, "ωB97M-V on a cluster": -0.26}, "agreement": "The slab's 3 methods with dispersion agree on the sign, and span 0.51 eV. RPBE, without dispersion, has the opposite sign to r²SCAN+rVV10.", "zero_point_term_to_add_eV": {"r²SCAN+rVV10": 0.0}}, {"quantity": "reverse barrier, out of an earlier well", "definition": "The energy of saddle 1 less that of intermediate 1. It's the largest such rise on the way back from the path's end. Intermediate 1 comes before the step's own change is complete, and from the path's end back to it the largest rise is only 0.00 eV in r²SCAN+rVV10.", "eV": {"r²SCAN+rVV10": 0.71, "HSE06-D3(BJ)": 0.7, "rev-vdW-DF2": 0.67, "RPBE": 0.51, "ωB97M-V on a cluster": null}, "agreement": "The slab's 3 methods with dispersion span 0.04 eV, or 6% of r²SCAN+rVV10's value.", "zero_point_term_to_add_eV": {"r²SCAN+rVV10": -0.02}}, {"quantity": "largest rise", "definition": "Each method's own largest rise from one state to a later one, between the reactants and the products, among the states that it calculated. In r²SCAN+rVV10 it's from the adsorbed complex to the products apart.", "eV": {"r²SCAN+rVV10": 1.27, "HSE06-D3(BJ)": 1.42, "rev-vdW-DF2": 1.19, "RPBE": 1.55, "ωB97M-V on a cluster": null}, "agreement": "The slab's 3 methods with dispersion span 0.23 eV, or 18% of r²SCAN+rVV10's value.", "zero_point_term_to_add_eV": {"r²SCAN+rVV10": -0.21}}, {"quantity": "adsorption energy", "definition": "The energy of the adsorbed complex less that of the reactants apart. It's negative where the gas binds. The value includes a change of the surface's own, in which N133–H139 parted. Places near the reacting sites were searched, and DFT also began from the lowest pose of a separate search over the whole face.", "eV": {"r²SCAN+rVV10": -0.85, "HSE06-D3(BJ)": -1.41, "rev-vdW-DF2": -0.7, "RPBE": 0.77, "ωB97M-V on a cluster": -1.26}, "agreement": "The slab's 3 methods with dispersion agree on the sign, and span 0.71 eV, or 84% of r²SCAN+rVV10's value. RPBE, without dispersion, has the opposite sign to r²SCAN+rVV10.", "zero_point_term_to_add_eV": {"r²SCAN+rVV10": 0.01}}, {"quantity": "reaction energy", "definition": "The energy of the products apart less that of the reactants apart. It's negative where the step releases energy. The surface after was relaxed from this path's end, and may not be in its lowest form.", "eV": {"r²SCAN+rVV10": 0.42, "HSE06-D3(BJ)": 0.01, "rev-vdW-DF2": 0.5, "RPBE": 1.52, "ωB97M-V on a cluster": null}, "agreement": "The slab's 3 methods with dispersion agree on the sign, and span 0.49 eV, or 117% of r²SCAN+rVV10's value. RPBE, without dispersion, has the same sign as r²SCAN+rVV10.", "zero_point_term_to_add_eV": {"r²SCAN+rVV10": -0.2}}, {"quantity": "reaction energy to the lowest product found", "definition": "The same equation's energy, to the lowest product of a separate search over sites and conformers, which a learned potential proposed and DFT relaxed. No path to that product was calculated. This case's series take this value. Its route or site, before it relaxed: at an NH₂ bonded to one Si, with that group's own hydrogen. In it N134 is bonded to H140, Si86 and Ti160; Ti160 is bonded to N134, I162, I164 and I163.", "eV": {"r²SCAN+rVV10": -0.08, "HSE06-D3(BJ)": -0.43, "rev-vdW-DF2": -0.03, "RPBE": 0.8}, "agreement": "The slab's 3 methods with dispersion agree on the sign, and span 0.40 eV. RPBE, without dispersion, has the opposite sign to r²SCAN+rVV10."}, {"quantity": "reaction energy before anything leaves", "definition": "The energy of the path's end less that of the reactants apart. At the path's end the acid is a salt, with its proton on N104, 4.3 Å from the halide.", "eV": {"r²SCAN+rVV10": -0.39, "HSE06-D3(BJ)": -0.9, "rev-vdW-DF2": -0.33, "RPBE": 1.47, "ωB97M-V on a cluster": null}, "agreement": "The slab's 3 methods with dispersion agree on the sign, and span 0.57 eV, or 146% of r²SCAN+rVV10's value. RPBE, without dispersion, has the opposite sign to r²SCAN+rVV10.", "zero_point_term_to_add_eV": {"r²SCAN+rVV10": -0.05}}, {"quantity": "desorption energy of what leaves", "definition": "The energy of the products apart less that of the path's end. It includes the surface's relaxation afterwards, and no barrier to it was searched for. At the path's end the acid is a salt, with its proton on N104, 4.3 Å from the halide.", "eV": {"HSE06-D3(BJ)": 0.91, "rev-vdW-DF2": 0.82, "RPBE": 0.05, "ωB97M-V on a cluster": null}, "zero_point_term_to_add_eV": {"r²SCAN+rVV10": -0.15}}], "rate_constants": {"about": "log₁₀ of rates in s⁻¹ over one saddle at one site, by harmonic transition-state theory. Each takes its method's energies, and r²SCAN+rVV10's quantum vibrations of the atoms that the zero-point terms cover, with those under 50 cm⁻¹ raised to that. The spread is that of the methods with dispersion. It isn't the whole error, since tunnelling, other paths, anharmonic motion and the other atoms' entropy are left out. None is given where a barrier is too low for the theory, or from a molecule that the method binds by under 3kT. They haven't been checked against measurements, and aren't rates of growth or etching.", "tables": [{"of": "From the gas over saddle 1. It's for a free site and an ideal gas at 1 Torr, and holds while adsorbed molecules mostly desorb again. None is given where they would mostly fill the site. The products lie above this saddle, so the whole step can be far slower.", "rates": [{"celsius": 100, "log10_per_second": {"r²SCAN+rVV10": -1.1, "HSE06-D3(BJ)": null, "rev-vdW-DF2": -1.4, "RPBE": -22.6, "ωB97M-V on a cluster": null}}, {"celsius": 200, "log10_per_second": {"r²SCAN+rVV10": -1.1, "HSE06-D3(BJ)": null, "rev-vdW-DF2": -1.4, "RPBE": -18.1, "ωB97M-V on a cluster": 1.2}}, {"celsius": 300, "log10_per_second": {"r²SCAN+rVV10": -1.1, "HSE06-D3(BJ)": 3.2, "rev-vdW-DF2": -1.3, "RPBE": -15.1, "ωB97M-V on a cluster": 0.8}, "spread_in_decades": 4.5}, {"celsius": 400, "log10_per_second": {"r²SCAN+rVV10": -1.1, "HSE06-D3(BJ)": 2.6, "rev-vdW-DF2": -1.3, "RPBE": -13.0, "ωB97M-V on a cluster": 0.5}, "spread_in_decades": 3.9}]}, {"of": "From the adsorbed complex over saddle 1. The molecule can desorb instead, so this doesn't rank gases by how readily they react. The products lie above this saddle, so the whole step can be far slower.", "rates": [{"celsius": 100, "log10_per_second": {"r²SCAN+rVV10": 1.5, "HSE06-D3(BJ)": 0.7, "rev-vdW-DF2": 3.2, "RPBE": null, "ωB97M-V on a cluster": -1.2}, "spread_in_decades": 4.4}, {"celsius": 200, "log10_per_second": {"r²SCAN+rVV10": 3.8, "HSE06-D3(BJ)": 3.1, "rev-vdW-DF2": 5.1, "RPBE": null, "ωB97M-V on a cluster": 1.7}, "spread_in_decades": 3.4}, {"celsius": 300, "log10_per_second": {"r²SCAN+rVV10": 5.2, "HSE06-D3(BJ)": 4.7, "rev-vdW-DF2": 6.3, "RPBE": null, "ωB97M-V on a cluster": 3.5}, "spread_in_decades": 2.8}, {"celsius": 400, "log10_per_second": {"r²SCAN+rVV10": 6.2, "HSE06-D3(BJ)": 5.8, "rev-vdW-DF2": 7.2, "RPBE": null, "ωB97M-V on a cluster": 4.7}, "spread_in_decades": 2.5}]}, {"of": "Backwards from intermediate 1 over saddle 1.", "rates": [{"celsius": 100, "log10_per_second": {"r²SCAN+rVV10": 2.8, "HSE06-D3(BJ)": 2.9, "rev-vdW-DF2": 3.4, "RPBE": 5.6}, "spread_in_decades": 0.6}, {"celsius": 200, "log10_per_second": {"r²SCAN+rVV10": 4.8, "HSE06-D3(BJ)": 4.9, "rev-vdW-DF2": 5.2, "RPBE": 7.0}, "spread_in_decades": 0.4}, {"celsius": 300, "log10_per_second": {"r²SCAN+rVV10": 6.1, "HSE06-D3(BJ)": 6.1, "rev-vdW-DF2": 6.5, "RPBE": 7.9}, "spread_in_decades": 0.4}, {"celsius": 400, "log10_per_second": {"r²SCAN+rVV10": 7.0, "HSE06-D3(BJ)": 7.0, "rev-vdW-DF2": 7.3, "RPBE": 8.5}, "spread_in_decades": 0.3}]}]}, "notes": ["ωB97M-V on a cluster gave no energy for intermediate 1, saddle 2, the path's end and the surface after the step. Its cluster would reach round the periodic cell.", "HSE06-D3(BJ)'s exact exchange is on VASP's coarser grid (PRECFOCK = Fast). "], "states": {"about": "All of these are r²SCAN+rVV10's, unless a key names another method. An atom's number is its place in the cell, and a bonded neighbour is any atom within about 1.3 times the sum of the covalent radii, which at a saddle can be a mere contact. Energies count from the surface before the step, with any arriving gas far away. An imaginary wavenumber is from DFT's curvature along a direction that the optimiser's model gave, so its size is roughly a lower limit. Stiff vibrations are the harmonic ones above 1300 cm⁻¹, of the atoms around the reacting bonds alone. A slab's gap and edges are those of the whole thin slab at its k-points, surface states and underside included, so they aren't the material's own. Where a molecule has no bound empty level, its LUMO is a state of its box. The dipole is the whole cell's, and is positive where its positive end is on top. Bader's charges are from VASP's smooth valence density, in basins that critic2 found, and in tests lay up to 0.23 e from those of our DFT code (about 6% of Si's, and 10% of H's). ", "in_order": [{"state": "the surface before the step", "is": "a minimum", "lengths_Å": {"N134–H137": 1.01, "H137–N104": 3.8}, "stiff_vibrations_per_cm": [1527, 3393, 3502, 3550, 3602], "bonded_neighbours_Å": {"N104": "H128 1.02, Si68 1.71, Si91 1.71", "N134": "H140 1.01, H137 1.01, Si86 1.73", "H137": "N134 1.01"}, "bader_charges_e": {"N104": -2.02, "N134": -1.65, "H137": 0.41}, "gap_eV": {"r²SCAN+rVV10": 3.7, "HSE06-D3(BJ)": 4.14}, "band_edges_from_the_vacuum_eV": {"r²SCAN+rVV10": {"highest_filled": -4.24, "lowest_empty": -0.54}, "HSE06-D3(BJ)": {"highest_filled": -4.87, "lowest_empty": -0.73}}, "dipole_e_Å": 0.75}, {"state": "the arriving gas", "is": "a molecule of TiI₄", "lengths_Å": {"Ti160–I161": 2.54}, "bonded_neighbours_Å": {"Ti160": "I162 2.54, I161 2.54, I164 2.54, I163 2.54", "I161": "Ti160 2.54"}, "bader_charges_e": {"Ti160": 1.66, "I161": -0.41}, "homo_lumo_gap_eV": {"r²SCAN+rVV10": 2.64, "HSE06-D3(BJ)": 3.39}}, {"state": "the adsorbed complex", "is": "a minimum off the path, the lowest that was found with the gas whole and none of the step's bonds parted, which may lie at another site", "energy_eV": -0.85, "lengths_Å": {"Ti160–I161": 2.7, "Ti160–N133": 1.92, "Ti160–H136": 2.27}, "stiff_vibrations_per_cm": [1538, 3034, 3400, 3520, 3614], "bonded_neighbours_Å": {"N133": "H136 1.03, Si85 1.75, Ti160 1.92", "H136": "N133 1.03", "Ti160": "N133 1.92, I162 2.68, I164 2.69, I161 2.70, I163 2.76", "I161": "Ti160 2.70"}, "bader_charges_e": {"N133": -1.71, "H136": 0.44, "Ti160": 1.82, "I161": -0.53, "sum over the atoms from the gas": -0.3}, "gap_eV": {"r²SCAN+rVV10": 1.47, "HSE06-D3(BJ)": 2.32}, "dipole_e_Å": -1.03, "other_bonds_since_the_reactants": "N103–H139 and N133–Ti160 formed, and N133–H139 parted"}, {"state": "the path's start", "is": "a minimum", "energy_eV": -0.19, "lengths_Å": {"Ti160–N134": 2.44, "N134–H137": 1.02, "Ti160–I161": 2.76, "H137–I161": 2.86, "H137–N104": 2.22}, "other_bonds_since_the_reactants": "N151–Ti160 formed"}, {"state": "saddle 1", "is": "a saddle", "energy_eV": -0.04, "lengths_Å": {"Ti160–N134": 2.15, "N134–H137": 1.06, "Ti160–I161": 3.46, "H137–I161": 3.7, "H137–N104": 1.62}, "angles_deg": {"H137–N134–Ti160": 94, "I161–Ti160–N134": 67}, "stiff_vibrations_per_cm": [1493, 2669, 2970, 3225, 3572], "bonded_neighbours_Å": {"N104": "H128 1.03, Si68 1.70, Si91 1.70", "N134": "H140 1.04, H137 1.06, Si86 1.79, Ti160 2.15", "H137": "N134 1.06", "Ti160": "N134 2.15, N151 2.36, I164 2.62, I163 2.64, I162 2.76", "I161": "none"}, "bader_charges_e": {"N104": -2.01, "N134": -1.73, "H137": 0.51, "Ti160": 1.82, "I161": -0.61}, "gap_eV": {"r²SCAN+rVV10": 1.07, "HSE06-D3(BJ)": 1.85}, "dipole_e_Å": -0.84, "other_bonds_since_the_reactants": "N151–Ti160 formed"}, {"state": "intermediate 1", "is": "a minimum", "energy_eV": -0.75, "lengths_Å": {"Ti160–N134": 2.26, "N134–H137": 1.04, "Ti160–I161": 4.7, "H137–I161": 3.87, "H137–N104": 1.78}, "stiff_vibrations_per_cm": [1491, 2990, 3095, 3270, 3550], "bonded_neighbours_Å": {"N104": "H128 1.03, Si68 1.70, Si91 1.70", "N134": "H137 1.04, H140 1.05, Si86 1.79, Ti160 2.26", "H137": "N134 1.04", "Ti160": "N134 2.26, N151 2.36, N144 2.37, I164 2.61, I163 2.63, I162 2.71", "I161": "none"}, "bader_charges_e": {"N104": -2.03, "N134": -1.73, "H137": 0.5, "Ti160": 1.87, "I161": -0.66}, "gap_eV": {"r²SCAN+rVV10": 0.8, "HSE06-D3(BJ)": 1.39}, "dipole_e_Å": -1.07, "other_bonds_since_the_reactants": "N144–Ti160 and N151–Ti160 formed"}, {"state": "saddle 2", "is": "a saddle", "energy_eV": -0.38, "lengths_Å": {"Ti160–N134": 2.04, "N134–H137": 1.45, "Ti160–I161": 4.54, "H137–I161": 4.31, "H137–N104": 1.17}, "angles_deg": {"H137–N134–Ti160": 98, "I161–Ti160–N134": 50}, "imaginary_wavenumber_per_cm": 278, "stiff_vibrations_per_cm": [1477, 1611, 2933, 3040, 3551], "bonded_neighbours_Å": {"N104": "H128 1.04, H137 1.17, Si68 1.76, Si91 1.77", "N134": "H140 1.05, Si86 1.75, Ti160 2.04", "H137": "N104 1.17", "Ti160": "N134 2.04, N144 2.40, N151 2.42, I163 2.63, I164 2.63, I162 2.83", "I161": "none"}, "bader_charges_e": {"N104": -1.92, "N134": -1.75, "H137": 0.51, "Ti160": 1.9, "I161": -0.67}, "gap_eV": {"r²SCAN+rVV10": 0.85, "HSE06-D3(BJ)": 1.49}, "dipole_e_Å": -1.38, "other_bonds_since_the_reactants": "N144–Ti160 and N151–Ti160 formed"}, {"state": "the path's end", "is": "a minimum", "energy_eV": -0.39, "lengths_Å": {"Ti160–N134": 2.01, "N134–H137": 1.56, "Ti160–I161": 4.53, "H137–I161": 4.34, "H137–N104": 1.11}, "stiff_vibrations_per_cm": [1358, 1595, 1962, 2913, 2990, 3551], "bonded_neighbours_Å": {"N104": "H128 1.04, H137 1.11, Si68 1.77, Si91 1.79", "N134": "H140 1.05, Si86 1.75, Ti160 2.01", "H137": "N104 1.11", "Ti160": "N134 2.01, N144 2.41, N151 2.45, I164 2.63, I163 2.63, I162 2.85", "I161": "none"}, "bader_charges_e": {"N104": -1.91, "N134": -1.75, "H137": 0.51, "Ti160": 1.89, "I161": -0.67}, "gap_eV": {"r²SCAN+rVV10": 0.88, "HSE06-D3(BJ)": 1.53}, "dipole_e_Å": -1.42, "other_bonds_since_the_reactants": "N144–Ti160 and N151–Ti160 formed"}, {"state": "the surface after the step", "is": "a minimum", "lengths_Å": {"Ti160–N134": 1.91}, "stiff_vibrations_per_cm": [3440, 3446, 3572], "bonded_neighbours_Å": {"N104": "H128 1.02, Si68 1.68, Si91 1.68", "N134": "H140 1.02, Si86 1.74, Ti160 1.91", "Ti160": "N134 1.91, N151 2.35, N144 2.39, I164 2.68, I163 2.71, I162 2.92"}, "bader_charges_e": {"N104": -2.03, "N134": -1.63, "Ti160": 1.95}, "gap_eV": {"r²SCAN+rVV10": 1.49, "HSE06-D3(BJ)": 2.36}, "band_edges_from_the_vacuum_eV": {"r²SCAN+rVV10": {"highest_filled": -6.1, "lowest_empty": -4.62}, "HSE06-D3(BJ)": {"highest_filled": -6.53, "lowest_empty": -4.16}}, "dipole_e_Å": -0.84, "other_bonds_since_the_reactants": "N144–Ti160 and N151–Ti160 formed"}, {"state": "the leaving gas", "is": "a molecule of HI", "lengths_Å": {"H137–I161": 1.61}, "stiff_vibrations_per_cm": [2341], "bonded_neighbours_Å": {"H137": "I161 1.61", "I161": "H137 1.61"}, "bader_charges_e": {"H137": -0.04, "I161": 0.04}, "homo_lumo_gap_eV": {"r²SCAN+rVV10": 5.61, "HSE06-D3(BJ)": 6.2}}]}, "structures": {"about": "Positions in Å of the reacting groups and the atoms that hold them, with the vacuum along +z. The slab is periodic in its plane, so two bonded atoms may be printed a cell apart. The minima and saddles are r²SCAN+rVV10's.", "the path's start": "Si68 2.72 7.41 11.50; Si86 1.48 9.75 13.00; Si91 1.23 5.25 13.00; N104 2.34 6.51 12.88; H128 3.14 6.36 13.50; N134 1.86 8.74 14.43; H137 2.71 8.22 14.24; H140 2.11 9.40 15.17; N144 -2.28 8.78 14.40; N151 0.30 5.78 14.43; Ti160 1.03 7.12 16.06; I161 3.58 7.71 16.92; I162 -1.47 6.38 17.08; I163 0.27 9.53 17.14; I164 1.75 4.64 17.12", "saddle 1": "Si68 2.74 7.41 11.49; Si86 1.45 9.76 13.02; Si91 1.23 5.25 13.02; N104 2.37 6.50 12.87; H128 3.20 6.32 13.45; N134 1.70 8.61 14.37; H137 2.01 7.74 13.85; H140 2.52 8.93 14.93; N144 -2.28 8.80 14.38; N151 0.34 5.82 14.47; Ti160 0.88 7.51 16.03; I161 3.95 8.95 16.77; I162 -1.48 6.51 17.04; I163 0.17 9.81 17.10; I164 2.18 5.67 17.37", "saddle 2": "Si68 2.72 7.44 11.50; Si86 1.42 9.76 13.07; Si91 1.15 5.21 13.01; N104 2.28 6.58 12.98; H128 3.14 6.30 13.50; N134 1.47 8.61 14.40; H137 1.88 7.43 13.66; H140 2.27 8.82 15.04; N144 -1.81 8.46 14.43; N151 0.18 5.63 14.41; Ti160 0.13 7.71 15.64; I161 4.09 9.73 16.56; I162 -1.94 6.27 16.92; I163 -0.20 9.86 17.12; I164 1.98 6.55 17.10", "the path's end": "Si68 2.73 7.44 11.50; Si86 1.42 9.76 13.08; Si91 1.14 5.20 13.01; N104 2.28 6.57 12.98; H128 3.14 6.29 13.50; N134 1.46 8.64 14.42; H137 1.88 7.37 13.64; H140 2.27 8.84 15.06; N144 -1.81 8.47 14.43; N151 0.18 5.62 14.41; Ti160 0.14 7.74 15.64; I161 4.12 9.70 16.54; I162 -1.95 6.29 16.92; I163 -0.23 9.87 17.14; I164 1.97 6.56 17.11"}, "notes_on_the_results": {"doubts": ["Off the path, the search met a minimum at -1.15 eV in r²SCAN+rVV10, in which bonds have already changed (N134–H137 parted). So there may be an easier way, and no value counts from it.", "The path's start lies 0.65 eV above the adsorbed complex. No path up to it was converged, so a higher saddle may lie there. Or a much easier way may start from that complex.", "By the adsorbed complex, N133–H139 parted too. The equation doesn't show that, and the energies include it."]}, "run_times": ["search for the step's paths with the learned potential PET-MAD and D3(BJ) (164 atoms): 16,043 s on 16 vCPUs (AMD EPYC).", "first guesses at the step's saddles with the learned potential PET-MAD and D3(BJ) (164 atoms): 821 s on 16 vCPUs (AMD EPYC).", "searches for saddles and their ends with a learned potential, and not DFT, 3 runs (164 atoms): 36 to 556 s each on one shared H100.", "relaxations with a learned potential, and not DFT, 2 runs (162 to 164 atoms): 18 to 29 s each on one shared H100.", "checks of the proposed structures with the learned potential PET-MAD and D3(BJ), 2 runs (164 atoms): 39 to 310 s each on 8 vCPUs (Intel Xeon).", "search for the lowest product with the learned potential PET-MAD and D3(BJ) (164 atoms): 532 s on 16 vCPUs (AMD EPYC).", "single points of a molecule or a capped cluster in HSE06-D3(BJ), ωB97M-V, r²SCAN+rVV10, in a triple-zeta basis, in PySCF (43 atoms): 788 s on 16 vCPUs (AMD EPYC).", "single points of a molecule or a capped cluster in HSE06-D3(BJ), ωB97M-V, r²SCAN+rVV10, in a triple-zeta basis, in PySCF, 2 runs (2 to 5 atoms): 10 to 110 s each on 8 vCPUs (AMD EPYC).", "single points of a molecule or a capped cluster in HSE06-D3(BJ), ωB97M-V, r²SCAN+rVV10, in a triple-zeta basis, in PySCF, in which at least one calculation stopped for want of memory, 2 runs (48 atoms): 252 to 328 s each on 32 vCPUs (AMD EPYC).", "single points of a molecule or a capped cluster in HSE06-D3(BJ), ωB97M-V, r²SCAN+rVV10, in a triple-zeta basis, in PySCF, 2 runs (48 atoms): 1,140 to 1,190 s each on 60 vCPUs (AMD EPYC, Intel Xeon)."]}